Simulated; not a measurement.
{"formula": "ZrSnS3", "space_group": "Pnma", "property": "Seebeck coefficient against doping and temperature", "of": {"carriers": "electrons"}, "method": {"name": "Boltzmann equation at a constant relaxation time, on r²SCAN's bands with spin–orbit coupling and without rVV10", "program": "The DFT code and BoltzTraP2 26.3.1", "known_error": "In our only tests with gaps over 1 eV in r²SCAN, on three oxides and TiCoSb, whose gaps reach 2.2 eV, it fell short of all 14 measured coefficients, typically by a third. Our checks add no k-points between the lines that a note describes, so a value can occasionally be off by several times what they show, above all where many bands cross near an edge, as in a supercell."}, "notes": ["Each mass is that of one parabolic band with as many electrons and the same conductivity or Seebeck coefficient. Those are of the electrons alone, and count the undoped crystal's own among them.", "While one sign of carrier conducts, the coefficient depends on how the relaxation time changes with energy, and not on its length. The second set of values has scattering in proportion to the density of states, which in doped crystals missed measurements by more, nearly always falling short, and sometimes had the wrong sign.", "The highest power factor is sought among the dopings of 10¹⁷ to 10²¹ per cm³ that give the coefficient the carriers' own sign, and leave the Fermi level within 0.5 eV of the gap.", "Doping only moves the Fermi level in the static crystal's bands, which is crude at 10²¹ per cm³. Phonon drag and polarons are left out, and whether the crystal can be so doped or so heated isn't calculated.", "The remaining notes are on the crystal's structure and ground state.", "The gap in r²SCAN+rVV10 is typically 20 to 30% too narrow, by our tests."], "caution": "Some of these results are doubtful; see the notes after them.", "values": {"net_doping_per_cm3": [1e+18, 1e+19, 1e+20, 1e+21], "seebeck_coefficient_microvolt_per_K": {"300 K": [-601, -402, -207, -39], "600 K": [-664, -466, -268, -88], "900 K": [-654, -507, -310, -127]}, "seebeck_coefficient_with_scattering_by_density_of_states_microvolt_per_K": {"300 K": [-584, -386, -195, -24], "600 K": [-652, -454, -256, -51], "900 K": [-596, -480, -282, -78]}, "seebeck_coefficient_by_axis_microvolt_per_K": {"a": {"300 K": [-579, -381, -182, -158], "600 K": [-716, -519, -330, -187], "900 K": [-386, -584, -394, -194]}, "b": {"300 K": [-604, -405, -210, -34], "600 K": [-664, -466, -268, -82], "900 K": [-677, -505, -308, -123]}, "c": {"300 K": [-562, -364, -162, -97], "600 K": [-633, -435, -240, -120], "900 K": [-429, -495, -304, -141]}}, "conductivity_over_relaxation_time_1e18_per_ohm_m_s": {"300 K": [0.033, 0.33, 3.2, 27], "600 K": [0.03, 0.3, 3.0, 26], "900 K": [0.029, 0.27, 2.7, 24]}, "conductivity_over_relaxation_time_by_axis_1e18_per_ohm_m_s": {"a": {"300 K": [0.0023, 0.023, 0.22, 2.2], "600 K": [0.0022, 0.022, 0.22, 3.5], "900 K": [0.0039, 0.029, 0.29, 4.0]}, "b": {"300 K": [0.091, 0.91, 9.0, 77], "600 K": [0.084, 0.84, 8.3, 72], "900 K": [0.081, 0.76, 7.6, 66]}, "c": {"300 K": [0.0053, 0.053, 0.48, 1.9], "600 K": [0.0035, 0.035, 0.33, 2.5], "900 K": [0.0037, 0.029, 0.28, 2.5]}}, "undoped_seebeck_coefficient_microvolt_per_K": {"600 K": -101, "900 K": -120}, "undoped_seebeck_coefficient_with_scattering_by_density_of_states_microvolt_per_K": {"600 K": 274, "900 K": 88}, "undoped_seebeck_coefficient_by_axis_microvolt_per_K": {"a": {"600 K": 928, "900 K": 573}, "b": {"600 K": -547, "900 K": -396}, "c": {"600 K": 734, "900 K": 518}}, "undoped_conductivity_over_relaxation_time_1e18_per_ohm_m_s": {"600 K": 0.00016, "900 K": 0.01}, "undoped_conductivity_over_relaxation_time_by_axis_1e18_per_ohm_m_s": {"a": {"600 K": 9.4e-05, "900 K": 0.0052}, "b": {"600 K": 0.00033, "900 K": 0.022}, "c": {"600 K": 6e-05, "900 K": 0.0036}}, "undoped_carriers_of_each_sign_per_cm3": {"600 K": 2800000000000000.0, "900 K": 2.1e+17}, "fermi_level_above_the_conduction_band_bottom_eV": {"300 K": [-0.12, -0.06, 0.0, 0.16], "600 K": [-0.29, -0.17, -0.05, 0.15], "900 K": [-0.47, -0.3, -0.11, 0.13]}, "conductivity_mass_in_electron_masses": {"300 K": [0.86, 0.86, 0.87, 1.0], "600 K": [0.94, 0.94, 0.95, 1.1], "900 K": [1.0, 1.0, 1.0, 1.2]}, "seebeck_mass_in_electron_masses": {"300 K": [2.3, 2.3, 2.2, 1.3], "600 K": [1.9, 1.9, 1.8, 1.5], "900 K": [1.7, 1.7, 1.7, 1.6]}, "highest_power_factor_over_relaxation_time_1e10_W_per_m_K2_s": {"300 K": 14, "600 K": 27, "900 K": 41}, "doping_at_that_power_factor_per_cm3": {"300 K": 2e+20, "600 K": 3e+20, "900 K": 6e+20}, "seebeck_coefficient_at_that_power_factor_microvolt_per_K": {"300 K": -166, "600 K": -171, "900 K": -165}, "gap_of_these_bands_eV": 1.14}, "structure": {"cell": {"a": 9.303, "b": 3.728, "c": 13.83}, "sites": [["Zr", "4c", 0.1622, 0.25, 0.0484], ["Sn", "4c", 0.0445, 0.25, 0.6715], ["S", "4c", 0.0113, 0.25, 0.8921], ["S", "4c", 0.1702, 0.25, 0.4928], ["S", "4c", 0.2719, 0.25, 0.2167]], "relaxed_in": "r²SCAN+rVV10", "starting_structure": "a measured one from the Crystallography Open Database"}, "ground_state": {"method": "r²SCAN+rVV10", "program": "dft", "energy_above_hull_meV_per_atom": 0, "magnetic_order": "none"}, "notes_on_the_results": {"notes": ["The undoped crystal's own electrons and holes change the coefficient by 10 μV/K or more up to 10¹⁸ per cm³ at 900 K, and the second set's often at heavier doping and lower temperature too. Those values hang on the gap, and on giving electrons and holes the same relaxation time. r²SCAN usually makes a gap too narrow. HSE06 gives these bands a gap of 1.52 eV.", "The bands have a gap of 1.14 eV, against a gap of 1.14 eV without spin–orbit coupling.", "The sums count the calculated bands' states within 1.2 eV of the band edges, with BoltzTraP2's limit on the Fermi function's argument (fd._FD_XMAX) set to 60. For the second set, our script finds the mean squared velocity at each energy in bins of 0.005 meV, on up to eight randomly shifted k-meshes.", "BoltzTraP2 interpolated the bands from 531 k-points that symmetry leaves distinct, and misses further points near the edges by about 1 meV. The crystal's lattice planes lie up to 13.8 Å apart, so each k-point near a band edge was put on a line of 16 across the zone, at right angles to those planes. As a check, the sums were repeated with lines of half as many, and with a Fourier series that is smoother from one line to the next, each time with other random shifts. That changes the given tables of Seebeck coefficients and conductivities by 4% or less, with a coefficient's size taken as at least 86 μV/K and at most 500.", "The undoped values hang on the gap, and the coefficient above all on the assumption that electrons and holes have the same relaxation time. At 600 and 900 K the two sets disagree even in its sign, so the bands alone don't settle it. At 600 K they hold only for a perfect crystal, since a real one's defects can outnumber so few carriers. At 300 K so few carriers cross the gap that they aren't given.", "The values without an axis are for grains of all orientations side by side. It can conduct under 5% as well along a and along c as it does at best, so the coefficient there is of little use, and a few carriers of the other sign can set it."]}, "run_times": {"this_property": ["r²SCAN single point, 2 runs (20 atoms): 8 s (20 k-points) and 48 s (84 k-points) on 4 vCPUs.", "r²SCAN single point with band energies (20 atoms, 20 k-points, bands at 93 k-points): 15 s on 16 vCPUs (AMD EPYC).", "r²SCAN single point with band energies (20 atoms, 20 k-points, bands at 14 k-points): 28 s on 4 vCPUs (Intel Xeon).", "r²SCAN+SOC single point with band energies, 5 runs (20 atoms, 20 k-points): from 33 s (bands at 24 k-points) to 4.7 min (bands at 178 k-points) on 16 vCPUs, summing to 12 min.", "BoltzTraP2, band interpolation and Boltzmann transport, 3 runs (20 atoms, 17 bands): from 11 s (283 irreducible k-points) to 20 s (531 irreducible k-points) on 4 vCPUs (AMD EPYC), summing to 46 s.", "Together these used 3.5 vCPU-hours."]}}